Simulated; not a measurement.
{"formula": "YFe6Si6", "space_group": "P6/mmm", "property": "altermagnetism and spin splitting", "method": {"name": "r²SCAN", "program": "dft", "known_error": "Its classing of a given order agreed with a second analysis for all 137 antiferromagnets in our tests, so it is as sure as the calculated order and structure."}, "notes": ["The remaining notes are on the crystal's structure and ground state.", "r²SCAN puts the magnetic metals Cr, Fe and Co too low in energy beside many of their compounds, so one that has been made can seem unstable, most of all where that element is among its competing phases.", "r²SCAN can give a metal moments that are too large, or that the real one lacks, and can choose the wrong order."], "caution": "The crystal's structure or ground state is in some doubt; see the notes after the results.", "values": {"is_altermagnet": false, "largest_spin_moment_within_a_sphere_μB": 2.31, "best_other_order_less_best_altermagnet_meV_per_magnetic_atom": -287}, "structure": {"cell": {"a": 4.964, "c": 7.907}, "sites": [["Y", "1a", 0, 0, 0], ["Fe", "6i", 0.5, 0, 0.2517], ["Si", "2c", "1/3", "2/3", 0], ["Si", "2d", "1/3", "2/3", 0.5], ["Si", "2e", 0, 0, 0.3516]], "relaxed_in": "r²SCAN", "starting_structure": "a guess, made by putting other elements into a known structure and scaling its cell"}, "ground_state": {"method": "r²SCAN", "program": "dft", "energy_above_hull_meV_per_atom": 41, "magnetic_order": "antiferromagnetic"}, "notes_on_the_results": {"notes": ["In the calculated order, spins are parallel out to 2.48 Å, and opposed in all of the Fe–Fe pairs at 3.93 Å and in all at 3.98 Å. The real crystal's pattern can be another.", "It isn't an altermagnet, since an inversion takes one spin's atoms to the other's, which makes the two spins' bands the same at every k-point. Of the orders that were searched, the best altermagnet lies 287 meV per Fe higher. That compares the best order of each sort on the structure and k-points of the search's rougher runs, and so leaves out what each gains by relaxing.", "The remaining notes are on the crystal's structure and ground state.", "Another structure of this formula, one built by analogy with a form of YFe₆Ge₆, in space group Cmcm, lies 8 meV per atom below the crystal."]}}